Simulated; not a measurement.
{"title": "The residual resistivity of IrSi (MnP type) with vacancies on sites of Ir, 3.0 for each 100 of all its sites, which is 6% of its Ir sites", "composition, at.%": {"Si": 51.5, "Ir": 48.5}, "the perfect crystal": "IrSi (MnP type), Pnma (62)", "series": ["The residual resistivity of IrSi (MnP type) with vacancies on sites of Ir", "The residual resistivity of IrSi (MnP type) with defects, about 3 for each 100 of all the crystal's sites", "The residual resistivity of silicides with vacancies on sites of the other element, about 3 for each 100 of all the crystal's sites"], "method": "The Kubo–Greenwood formula, summed by our own script on the levels and velocities of plane-wave PAW DFT in VASP 6.6.1, in r²SCAN, PBEsol and LDA, all on structures that PBEsol relaxed at 400 eV on 2×2×2 k-points. Each method has one self-consistent run on each cell, on 8 other inequivalent k-points, at 400 eV, with a Gaussian smearing of 0.1 eV and the PBE PAW datasets Si and Ir. The runs have no spin, and no moments were tried. A periodic cell conducts perfectly by itself, so each one's conductivity, as a mean over directions, was summed with an added scattering rate η of 0.1 to 0.5 eV (a Lorentzian's half width), and fitted to 1/(ρ + aη) + cη. The result is the cells' mean ρ, and the extrapolation is our own. The atoms are at rest, so it leaves out phonons, as well as grain boundaries, surfaces, spin–orbit coupling and localisation beyond the cell.", "structures found by": "Three supercells of different shapes each had 100 Si and 100 Ir sites. In each, 6 random Ir atoms were taken out. Each cell was shaken and relaxed on the learned potential PET-MAD, and PBEsol then relaxed its atoms and its cell. The disorder is frozen in, and wasn't annealed. We didn't calculate whether the crystal would hold so much, or would hold it in this form, so a real film may instead have other defects, clusters or a second phase.", "our tests": "We compared about 680 of our results with about 3 defects for each 100 sites, in PBEsol, with the dilute limit by another method and program, which they needn't match exactly. In hosts with ample carriers, about 530 defects with no spin gave a median of 0.99 times that limit, with four fifths between 0.78 and 1.22 times, and all between 0.3 and 2.5. Another 70 weak scatterers, whose limit is under 5 µΩ·cm, gave 0.8 to 2.3 times, and 34 that were run with spin 0.2 to 1.9. In semimetals and other hosts with few carriers, 46 gave 0.1 to 3.3 times. That leaves out the cases that we call unresolved and ten whose guests lay in another place, and no larger amount was compared. The functionals share these errors, so their spread is no bound on them.", "lab check": "This method narrowly passed its lab check on crystals. r²SCAN (or PBEsol, for three with moments) was off by a factor of 1.32 on average, where our limit for passing is 1.35, against the measured residual resistivities of 21 crystals with 2 to 26% of vacancies or solutes. It gave 0.6 to 1.3 times the measured value, but 3.5 times for one nitride whose perfect crystal is unstable. It put in the right order all ten pairs that differ only in amount, and whose measured values differ by over 20%. None had interstitials or exchanged atoms, and none was of NiAl, TiN, Ru, Mo, Rh or Ir.", "doubts": ["Some of these results are doubtful; see the notes after them."], "results": {"r²SCAN": {"the residual resistivity, in µΩ·cm": 132, "the same from each cell alone, µΩ·cm": [161, 125, 109], "the same from η of 0.2 to 0.6 eV, µΩ·cm": 141, "the same for the perfect crystal, which should give zero, µΩ·cm": 1.8, "states at the Fermi level, per eV and atom": 0.3, "the perfect crystal's states there": 0.33}, "PBEsol": {"the residual resistivity, in µΩ·cm": 126, "the same from each cell alone, µΩ·cm": [153, 120, 105], "the same from η of 0.2 to 0.6 eV, µΩ·cm": 135, "the same for the perfect crystal, which should give zero, µΩ·cm": 2.3, "states at the Fermi level, per eV and atom": 0.33, "the perfect crystal's states there": 0.36}, "LDA": {"the residual resistivity, in µΩ·cm": 124, "the same from each cell alone, µΩ·cm": [151, 118, 104], "the same from η of 0.2 to 0.6 eV, µΩ·cm": 133, "the same for the perfect crystal, which should give zero, µΩ·cm": 2.3, "states at the Fermi level, per eV and atom": 0.33, "the perfect crystal's states there": 0.36}}, "the methods' range, as % of their mean": 6, "the resistivity over the number of defects for each 100 of all the sites, µΩ·cm": {"r²SCAN": 44, "PBEsol": 42, "LDA": 41}, "each element's rough share of the states at the Fermi level within the atoms' spheres, in r²SCAN, %": {"Si": 10, "Ir": 90}, "the relaxed cells, in PBEsol": {"density, g/cm³": 12.5, "the perfect crystal's density, g/cm³": 13.0, "swelling over the perfect crystal with as many sites, % by volume (unsure by 0.5 points or more)": -1.1, "the largest principal strain of any cell against the perfect crystal, at equal volumes, % (unsure by up to 2 points)": 0.5, "rms move of the atoms from their sites, Å": 0.12, "shortest and typical distance from an atom of the first element to the nearest of the second, Å": {"Ir–Ir": [2.78, 2.82], "Ir–Si": [2.32, 2.39], "Si–Si": [2.39, 2.7]}}, "the first cell": {"vectors, Å": [[-5.533, -3.215, 12.483], [-5.535, 12.858, -0.002], [-11.054, -6.422, -6.234]], "atoms, Å": [["Si", -10.01, -2.31, -2.72], ["Si", -12.05, -3.93, 9.07], ["Si", -7.24, -2.35, -0.36], ["Si", -14.95, -3.95, 6.47], ["Si", -10.04, 0.81, -2.74], ["Si", -12.07, -0.83, 8.97], ["Si", -7.29, 0.86, -0.28], ["Si", -14.96, -0.9, 6.43], ["Si", -15.48, 0.76, 3.68], ["Si", -12.2, 2.43, 2.62], ["Si", -12.87, 0.8, 5.7], ["Si", -14.83, 2.36, 0.55], ["Si", -10.08, 3.9, -2.81], ["Si", -12.18, 2.36, 8.79], ["Si", -7.32, 3.97, -0.37], ["Si", -14.84, 2.37, 6.7], ["Si", -15.65, 4.07, 3.5], ["Si", -12.13, 5.62, 2.73], ["Si", -12.76, 4.06, 6.01], ["Si", -15.0, 5.65, 0.2], ["Si", -10.1, 7.2, -2.69], ["Si", -12.1, 5.62, 8.94], ["Si", -7.34, 7.17, -0.52], ["Si", -14.9, 5.65, 6.68], ["Si", -10.04, -5.66, 3.45], ["Si", -12.04, 8.78, 2.74], ["Si", -12.84, 7.18, 5.92], ["Si", -9.24, -4.02, 0.33], ["Si", -10.07, -5.54, 9.81], ["Si", -12.05, 8.84, 9.06], ["Si", -7.28, 10.44, -0.29], ["Si", -9.27, -4.01, 6.59], ["Si", -9.97, -2.45, 3.51], ["Si", -6.46, -0.77, 2.72], ["Si", -7.17, -2.46, 5.81], ["Si", -9.32, -0.75, 0.53], ["Si", -9.95, -2.37, 9.78], ["Si", -6.51, -0.77, 8.89], ["Si", -1.75, 0.88, -0.41], ["Si", -9.2, -0.81, 6.65], ["Si", -9.94, 0.87, 3.7], ["Si", -6.56, 2.53, 2.77], ["Si", -7.32, 0.93, 5.79], ["Si", -9.42, 2.39, 0.48], ["Si", -10.06, 0.79, 9.63], ["Si", -6.57, 2.62, 8.88], ["Si", -7.16, 0.92, 12.02], ["Si", -9.47, 2.5, 6.62], ["Si", -10.12, 4.07, 3.41], ["Si", -6.58, 5.62, 2.78], ["Si", -7.24, 4.05, 6.02], ["Si", -9.36, 5.6, 0.27], ["Si", -10.11, 3.99, 9.79], ["Si", -17.59, -1.04, 2.76], ["Si", -18.22, -2.44, 5.81], ["Si", -9.44, 5.58, 6.67], ["Si", -10.04, 7.17, 3.43], ["Si", -6.55, 8.73, 2.81], ["Si", -7.28, 7.12, 5.98], ["Si", -9.33, 8.8, 0.36], ["Si", -10.04, 7.24, 9.79], ["Si", -17.59, 2.38, 2.73], ["Si", -18.29, 0.7, 5.79], ["Si", -9.26, 8.77, 6.67], ["Si", -4.53, -2.44, 3.66], ["Si", -6.7, 12.03, 2.59], ["Si", -18.32, 4.01, -0.5], ["Si", -3.73, -0.8, 0.56], ["Si", -4.47, -2.4, 9.8], ["Si", -17.66, 5.67, 2.69], ["Si", -18.4, 4.06, 5.82], ["Si", -3.72, -0.77, 6.68], ["Si", -4.5, 0.92, 3.53], ["Si", -12.01, -3.92, -3.55], ["Si", -12.76, -5.56, -0.46], ["Si", -3.73, 2.53, 0.32], ["Si", -15.58, -5.55, 3.54], ["Si", -12.02, -4.01, 2.75], ["Si", -12.83, -5.55, 5.89], ["Si", -14.85, -3.93, 0.38], ["Si", -4.51, 4.07, 3.47], ["Si", -12.06, -0.74, -3.42], ["Si", -12.76, -2.37, -0.35], ["Si", -3.78, 5.66, 0.27], ["Si", -15.56, -2.44, 3.37], ["Si", -11.97, -0.82, 2.7], ["Si", -12.77, -2.44, 5.87], ["Si", -14.88, -0.89, 0.45], ["Si", -15.58, 0.75, -2.74], ["Si", -12.1, 2.32, -3.45], ["Si", -12.72, 0.76, -0.19], ["Si", -14.83, 2.33, -5.9], ["Si", -15.54, 3.93, -2.59], ["Si", -12.12, 5.55, -3.62], ["Si", -12.94, 3.98, -0.44], ["Si", -20.31, 2.34, 6.73], ["Si", -10.03, -5.6, -2.69], ["Si", -12.04, 8.9, -3.56], ["Si", -12.81, 7.21, -0.5], ["Si", -14.85, -7.12, 6.68], ["Ir", -11.04, -5.48, 7.55], ["Ir", -11.06, -0.73, -1.16], ["Ir", -13.79, -5.42, 8.1], ["Ir", -8.3, -0.71, -1.78], ["Ir", -10.98, -2.41, 7.51], ["Ir", -11.11, 2.33, -1.2], ["Ir", -13.78, -2.44, 8.07], ["Ir", -8.33, 2.37, -1.84], ["Ir", -16.59, 2.39, 4.99], ["Ir", -13.68, 0.65, 1.98], ["Ir", -13.86, 2.62, 4.38], ["Ir", -11.08, 0.74, 7.41], ["Ir", -11.17, 5.46, -1.35], ["Ir", -13.85, 0.58, 8.0], ["Ir", -8.37, 5.44, -1.96], ["Ir", -11.11, 4.03, 1.22], ["Ir", -16.65, 5.7, 4.99], ["Ir", -13.88, 4.2, 1.81], ["Ir", -13.89, 5.62, 4.42], ["Ir", -11.08, 8.89, -1.29], ["Ir", -13.74, 4.08, 8.17], ["Ir", -8.32, 8.92, -1.83], ["Ir", -11.05, 7.16, 1.2], ["Ir", -11.09, -4.06, 4.96], ["Ir", -13.8, 7.2, 1.77], ["Ir", -8.3, -4.12, 4.38], ["Ir", -11.04, 7.24, 7.55], ["Ir", -5.51, -0.65, -1.18], ["Ir", -13.82, 7.27, 8.13], ["Ir", -8.28, -4.04, 10.74], ["Ir", -5.48, -2.46, 1.32], ["Ir", -11.04, -0.86, 4.92], ["Ir", -8.21, -2.48, 1.87], ["Ir", -8.23, -0.84, 4.41], ["Ir", -5.47, -2.48, 7.52], ["Ir", -5.54, 2.45, -1.29], ["Ir", -8.22, -2.5, 8.11], ["Ir", -8.28, -0.65, 10.55], ["Ir", -5.52, 0.97, 1.34], ["Ir", -11.13, 2.57, 4.93], ["Ir", -8.36, 0.88, 1.94], ["Ir", -8.34, 2.65, 4.38], ["Ir", -5.53, 0.98, 7.56], ["Ir", -5.59, 5.51, -1.39], ["Ir", -8.3, 0.95, 8.01], ["Ir", -8.25, 2.44, 10.57], ["Ir", -5.51, 4.11, 1.25], ["Ir", -11.14, 5.6, 5.0], ["Ir", -8.3, 4.11, 1.82], ["Ir", -8.36, 5.6, 4.43], ["Ir", -11.1, 5.63, 11.18], ["Ir", -8.41, 4.04, 8.12], ["Ir", -8.26, 5.5, 10.63], ["Ir", -5.53, 7.17, 1.23], ["Ir", -11.07, 8.65, 4.99], ["Ir", -8.29, 7.16, 1.78], ["Ir", -8.32, 8.62, 4.43], ["Ir", -16.52, 0.63, 1.44], ["Ir", -11.05, 8.85, 11.28], ["Ir", -8.26, 7.09, 8.16], ["Ir", -19.34, 2.35, 4.43], ["Ir", -5.52, 10.31, 1.38], ["Ir", -5.48, -0.64, 5.02], ["Ir", -8.29, 10.24, 1.96], ["Ir", -2.69, -0.72, 4.37], ["Ir", -16.62, 4.09, 1.23], ["Ir", -16.59, -7.17, 5.0], ["Ir", -19.34, 3.98, 1.86], ["Ir", -13.85, -7.09, 4.39], ["Ir", -11.04, -5.64, -4.89], ["Ir", -5.57, 2.56, 5.04], ["Ir", -2.75, 1.0, 1.84], ["Ir", -13.83, -3.88, -1.89], ["Ir", -11.02, -5.59, 1.19], ["Ir", -13.79, -5.49, 1.82], ["Ir", -13.93, -3.97, 4.34], ["Ir", -11.02, -2.2, -5.0], ["Ir", -5.58, 5.59, 5.06], ["Ir", -13.78, -2.27, -4.43], ["Ir", -13.85, -0.79, -1.8], ["Ir", -10.96, -2.45, 1.26], ["Ir", -13.76, -2.42, 1.84], ["Ir", -13.9, -0.98, 4.33], ["Ir", -16.56, -2.42, 7.43], ["Ir", -16.6, 2.27, -1.17], ["Ir", -13.8, 0.75, -4.39], ["Ir", -13.86, 2.19, -1.76], ["Ir", -16.6, 0.59, 7.45], ["Ir", -13.82, 3.81, -4.34], ["Ir", -13.99, 5.63, -1.97], ["Ir", -16.57, 4.01, 7.51], ["Ir", -11.05, -3.94, -1.3], ["Ir", -13.81, 7.31, -4.41], ["Ir", -8.28, -3.91, -1.88]]}, "notes_on_the_results": {"doubts": ["In our other runs, in r²SCAN and PBEsol, this crystal distorted throughout a point defect's cell, so part of the value may come from the host's own distortion."]}, "run_times": ["relaxations with the learned potential PET-MAD, and not DFT, 4 runs (194 to 200 atoms): 40 to 49 s each on 4 vCPUs (AMD EPYC, Intel Xeon).", "PBEsol relaxation, in VASP, 8 runs (194 to 200 atoms): 414 to 6,825 s each on 32 vCPUs (AMD EPYC, Intel Xeon).", "r²SCAN single point with optical matrix elements, in VASP, 6 runs (194 to 200 atoms): 1,287 to 3,198 s each on 32 vCPUs (AMD EPYC, Intel Xeon).", "PBEsol single point with optical matrix elements, in VASP, 6 runs (194 to 200 atoms): 1,130 to 2,734 s each on 32 vCPUs (AMD EPYC, Intel Xeon).", "LDA single point with optical matrix elements, in VASP, 6 runs (194 to 200 atoms): 1,239 to 1,837 s each on 32 vCPUs (AMD EPYC, Intel Xeon)."]}